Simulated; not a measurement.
{"formula": "CuAlCl4", "space_group": "P-42c", "property": "point defect", "of": {"defect": "Cl vacancy"}, "method": {"name": "DD-RSH-CAM supercell at one k-point, with the atoms held where r²SCAN left them after a search in PBEsol, and corrected for its size", "program": "VASP 6.6.1, with our DFT code for the band gap and the permittivities, and pydefect 0.10.1 for the correction", "known_error": "Seven anion vacancies' levels were 0.2 eV from measured ones on average."}, "notes": ["Charges from +1 to −1 were calculated, in a supercell of 48 atoms whose images lie 10.9 Å apart. There, at one mean-value k-point, away from Γ, VASP relaxed seven defect structures with PBEsol, and then, with r²SCAN, the best at each charge that the defect held. A relaxation stops, often at its first step in the second functional, once it is predicted to gain under 4 meV more in the first or 8 meV in the second, and that gain is counted. One that runs out of steps may have up to 50 meV left. The size correction (after Kumagai and Oba) uses a static permittivity of 4.1 to 5.4 by axis.", "Only the nearest neighbours are listed, so longer bonds may be left out.", "The remaining notes are on the crystal's structure and ground state.", "r²SCAN puts Cu's and Ag's filled d levels too high, so such a compound's gap is typically 1 to 2 eV too narrow, and can close."], "caution": "Some of these results are doubtful; see the notes after them.", "values": {"host_band_gap_eV": 7.38, "stable_charges": [1, 0, -1], "transition_levels": [{"charges": "+1/0", "above_valence_band_eV": 3.87, "below_conduction_band_eV": 3.51}, {"charges": "0/-1", "above_valence_band_eV": 4.16, "below_conduction_band_eV": 3.21}]}, "structure": {"cell": {"a": 5.432, "c": 10.016}, "sites": [["Cu", "2e", 0, 0, 0], ["Al", "2b", 0.5, 0, 0.25], ["Cl", "8n", 0.2329, 0.2711, 0.6278]], "relaxed_in": "r²SCAN", "starting_structure": "a calculated one from the Materials Project"}, "ground_state": {"method": "r²SCAN", "program": "our DFT code", "energy_above_hull_meV_per_atom": 0, "magnetic_order": "none"}, "notes_on_the_results": {"notes": ["VASP then ran DD-RSH-CAM on three of the defect's structures and on the perfect cell, with the atoms held. Those are the states that were stable in r²SCAN or might become so, and the hybrid hasn't tested any other charge. The valence-band top is the perfect cell's highest level, moved by r²SCAN's step from its k-point to the true top, and the gap of 7.4 eV is DD-RSH-CAM's by our DFT code. DD-RSH-CAM's share of exact exchange falls from 100% at short range to 34% at long range, which is the inverse of the crystal's electronic permittivity, and is half way between at 0.4 Å. In our tests DD-RSH-CAM gives Cu₂O its measured gap, but makes those of CuCl, CuBr and CuI 0.5 to 0.8 eV too wide.", "As the Fermi level rises through the gap, the defect's charge goes from +1 to 0, then −1. (+1/0) lies 3.87 eV above the valence-band top and 3.51 eV below the conduction-band bottom. (0/−1) lies 4.16 eV above the valence-band top and 3.21 eV below the conduction-band bottom.", "Counting from the valence-band top, the study from r²SCAN's energies, in HSE06's gap of 4.5 eV, has (+1/0) at 1.98 eV; (0/−1) at 2.02 eV. That puts (+1/0) 2.52 eV and (0/−1) 2.47 eV below HSE06's conduction-band bottom.", "At a charge of +1, one Al atom nearby moves 1.1 Å away from the site, and then has 3 Cl at 2.11 Å. At a charge of 0, with one unpaired electron and 67% of the atoms' spin on one Cu and one Al, its nearest Al (at first 2.16 Å away) moves about 0.15 Å inwards, and its nearest Cu (at first 2.33 Å away) moves about 0.5 Å inwards. At a charge of −1, one Cu atom nearby moves 1.4 Å towards the site, and then has 1 Al at 2.30 Å and 1 Cl at 2.33 Å.", "At a charge of 0, DD-RSH-CAM leaves a force of 1.0 eV/Å, net of any in the perfect cell, on an atom, so that state might gain up to some tenths of an eV by relaxing."]}, "run_times": {"this_property": ["Our DFT code, r²SCAN DFPT permittivity and Born charges with their ground state (12 atoms, 36 k-points, further k-points of its own for the field's response): 15 s on 16 vCPUs (AMD EPYC).", "Our DFT code, RPA@r²SCAN dielectric matrix at one q-point with its ground state (12 atoms, 2 k-points, 1,233 empty bands, 150 eV screening cutoff): 30 s on 16 vCPUs (Intel Xeon).", "Our DFT code, DD-RSH-CAM single point (12 atoms, 18 k-points): 34 s on 16 vCPUs (Intel Xeon).", "Our DFT code, DD-RSH-CAM's screened stand-in single point with band energies (12 atoms, 18 k-points, bands at 1 k-point): 32 s on 16 vCPUs (Intel Xeon).", "Our DFT code, r²SCAN single point (12 atoms, 36 k-points): 6 s on 4 vCPUs (Intel Xeon 6975P-C).", "Our DFT code, HSE06 single point with band energies (12 atoms, 18 k-points, bands at 1 k-point): 29 s on 16 vCPUs (AMD EPYC).", "Our DFT code, r²SCAN single point with band energies (12 atoms, 64 k-points, bands at 4 k-points): 13 s on 4 vCPUs (AMD EPYC).", "Our DFT code, r²SCAN DFPT Γ-point phonons, permittivity and Born charges with their ground state (12 atoms, 36 k-points, further k-points of its own for the field's response): 62 s on 4 vCPUs (Intel Xeon 6975P-C).", "pydefect, finite-size charge corrections, 8 runs: 2 to 3 s each on 4 vCPUs, summing to 17 s.", "Its runs, timed or not, include those on the perfect crystal, and the semilocal search for the defect's structures."]}}